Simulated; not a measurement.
{"formula": "GaTa4Se8", "space_group": "F-43m", "property": "phonon-limited electrical resistivity", "method": {"name": "An attempt at harmonic phonons and their coupling to the electrons by linear response in PBEsol, with spin–orbit coupling, and then at the Boltzmann equation, whose result our own script scales to the converged plasma energy", "program": "dft"}, "notes": ["The second relaxation has no spin–orbit coupling.", "It's in PBEsol since we don't run r²SCAN's linear response with spin–orbit coupling."], "caution": "Some of these results are doubtful; see the notes after them.", "values": {"resistivity_300K_microohm_cm": null}, "structure": {"cell": {"a": 10.442}, "sites": [["Ga", "4a", 0, 0, 0], ["Ta", "16e", 0.3979, 0.3979, 0.3979], ["Se", "16e", 0.1348, 0.1348, 0.1348], ["Se", "16e", 0.6352, 0.6352, 0.6352]], "relaxed_in": "r²SCAN", "starting_structure": "a measured one from the Crystallography Open Database"}, "ground_state": {"method": "r²SCAN", "program": "dft", "energy_above_hull_meV_per_atom": 2, "magnetic_order": "none"}, "notes_on_the_results": {"notes": ["No value is given. It is a semimetal or a poor metal, with a plasma energy of 1.2 eV in PBEsol, whose few carriers depend too much on the functional and the mesh.", "Its electrons' mean free path would be only a few atomic spacings, where the Boltzmann equation fails. The run's numbers follow all the same. They may be far off.", "The DFT code relaxed the crystal again in PBEsol, where its volume is 3.0% smaller. Linear response gave its harmonic phonons and their coupling to the electrons, with spin–orbit coupling, on a mesh that stands for a supercell 15 Å wide. The electrons' smearing of 0.4 eV, with which the phonons were calculated, can hide a weak charge-density wave. For the sums over the Fermi surface, the phonons and their coupling were interpolated onto a much denser mesh.", "By the Boltzmann equation, phonons give a perfect crystal 6106 μΩ cm at 300 K.", "Carriers, in PBEsol: a plasma energy of 1.17 eV, 0.61 states per eV per atom at the Fermi level, and a root mean square speed of 0.14 × 10⁶ m/s. The density of states is averaged over much less than 0.1 eV, and a mean over that range differs from it.", "Scattering: λ = 6.55, and λ_tr = 7.23 with each collision counted by how much it turns the current. Half of λ_tr comes from phonons under 3.0 meV. Phonons this soft may be real, or too soft. In our test, r²SCAN gave Cd such phonons, and two to three times its measured resistivity. The lifetime, by Drude's formula, is 0.582 fs.", "In μΩ cm, the resistivity is 1207 λ_tr over the square of the plasma energy in eV, times 1.00 for how fully 300 K excites the phonons, and times 0.97 for the rest: the current favours the states that scatter least, and the bands change within kT of the Fermi level. With only the temperature and the phonons' excitation changed, as in Ziman's formula, it rises by 0.335% per K at 300 K, and falls to 1509 μΩ cm at 77 K, where that formula errs high. Half of the resistivity at 77 K comes from phonons under 3.0 meV.", "The mean free path, weighted by the current, is 0.121 nm. That is so short that a real crystal's resistivity would begin to saturate, below this value. A square wire 8 nm wide along an edge of the cubic cell would have 6181 μΩ cm, if its walls scatter every electron diffusely. Wires in other directions may differ: in our two tests on cubic metals, they gave up to 7% more in NiAl, and about twice as much in ReO₃.", "By Drude's formula, the resistivity is scaled from the plasma energy on the Fermi surface's mesh to the converged one. The mean free path isn't scaled, and its change with the mesh isn't given. With an eighth of the points on the mesh for the Fermi surface, the resistivity comes out 2% lower, and the wire's differs by 2%. The full mesh's density of states is within 3% of the converged one. The phonons' own mesh wasn't refined.", "Its λ is over 1.3, and one so large is often overstated. In our test, three compounds with one got about two to three times the λ that measurements give. The resistivity rises with λ. The Fermi level lies on a narrow peak, where the density of states is 28% above its mean over about 0.2 eV either way. The smeared phonons don't feel that peak, and scattering would wash it out, so λ may be too high.", "The remaining notes are on the crystal's structure and ground state.", "The ground state's Fermi level lies about 0.3 eV above a gap of about 0.4 eV, with 1 electron between them for every 13 atoms."], "on_the_method": {"known_error": "In our tests on 16 heavy metals it gave 0.6 to 1.3 times the measured resistivities, and typically 0.85 times. Those runs had passed the checks that this one failed."}}, "run_times": {"this_property": ["PBEsol single point, 2 runs (13 atoms): 6 s (3×3×3 k-mesh) and 16 s (7×7×7 k-mesh) on 4 vCPUs (AMD EPYC).", "PBEsol relaxation (13 atoms, 5×5×5 k-mesh, 6 steps): 18 s on 4 vCPUs (AMD EPYC).", "PBEsol+SOC DFPT electron–phonon coupling with its ground state, Boltzmann resistivity and Eliashberg equations (13 atoms, 4×4×4 k-mesh, 2×2×2 q-mesh, 12×12×12 fine k- and q-mesh): 21 min on 60 vCPUs (Intel Xeon).", "Together these used 21 vCPU-hours."]}}